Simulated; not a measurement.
{"formula": "NaBaCe2(CO3)4F", "space_group": "P6_3/mmc", "property": "Bader charges", "method": {"name": "r²SCAN+U (U = 1 eV on Ce), with Bader's analysis of the density", "program": "our DFT code", "known_error": "In our tests on over 100 crystals, our DFT code's and VASP's mean charges of an element differed by 0.01 e in the median, and by about 0.3 e at most, in perchlorates, where our DFT code's match a calculation with all the electrons."}, "notes": ["A Bader charge is not an oxidation state: in a salt it's usually smaller, and in an alloy it also counts how the atoms share the space.", "Our own script averages the atoms' charges, and gives any maximum of the density on a bond between two like atoms of a non-metal or metalloid to those atoms.", "The remaining notes are on the crystal's structure and ground state.", "In our tests on UO₂, CeO₂ and CeF₃, the gap in r²SCAN+U was about 1 to 3 eV too narrow (against the measured gaps in Chen and Kaltsoyannis, J. Phys. Chem. C 126, 11426, 2022; Lukens et al., Chemical Science, 2023; and Itoh et al., Journal of Luminescence, 2009).", "r²SCAN+U can choose the wrong magnetic order, or give one to a crystal that really has none."], "caution": "The crystal's structure or ground state is in some doubt; see the notes after the results.", "structure": {"cell": {"a": 5.099, "c": 22.933}, "sites": [["Na", "2c", "1/3", "2/3", 0.25], ["Ba", "2a", 0, 0, 0], ["Ce", "4f", "1/3", "2/3", 0.6465], ["C", "4e", 0, 0, 0.1775], ["C", "4f", "1/3", "2/3", 0.0665], ["O", "12k", 0.1452, 0.2904, 0.1763], ["O", "12k", 0.4788, 0.9576, 0.0652], ["F", "2d", "1/3", "2/3", 0.75]], "relaxed_in": "r²SCAN+U (U = 1 eV on Ce)", "starting_structure": "a calculated one from the Materials Project"}, "values": {"mean_charges_e": {"Na": 0.9, "Ba": 1.7, "Ce": 2.3, "C": 2.36, "O": -1.32, "F": -0.81}, "mean_basin_volumes_Å3": {"Na": 8.0, "Ba": 24.5, "Ce": 16.7, "C": 3.1, "O": 13.8, "F": 14.8}}, "ground_state": {"method": "r²SCAN+U", "program": "our DFT code", "energy_above_hull_meV_per_atom": 0, "magnetic_order": "ferromagnetic", "kind_of_order_is_decided_in_this_method": false}, "notes_on_the_results": {"notes": ["The remaining notes are on the crystal's structure and ground state.", "The magnetic order is undecided, since the lowest states are too close to rank with confidence."]}, "run_times": {"this_property": ["Our DFT code, r²SCAN+U single point with Bader charges (42 atoms, 128 k-points, spin-polarised): 71 s on 16 vCPUs (AMD EPYC)."]}}